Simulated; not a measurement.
{"formula": "Si2TeSe3", "space_group": "Cm", "property": "infrared spectrum", "method": {"name": "r²SCAN+rVV10, from the harmonic vibrations at Γ and the Born charges, with the response to a field in r²SCAN", "program": "dft", "known_error": "In our tests of r²SCAN on 200 measured infrared and Raman lines of 41 crystals, half of the frequencies were within 1.6% and nine in ten within 7%, soft ones worst, but no intensity was compared with a measurement."}, "notes": ["By symmetry, the optical modes are 9A′ + 6A″, seen in both Raman and infrared spectra.", "Only a few kinds of bond are examined in naming a mode's motion, so it may also stretch others.", "The lines are at their harmonic, transverse frequencies. Stability away from Γ wasn't calculated. Intensities are areas, averaged over directions and for a mole of the formula as it's written. A relative one has the largest as 100. Brackets give the direction of the field that is absorbed. Only the main shares of the kinetic energy are given.", "The values leave out spin–orbit coupling.", "The remaining notes are on the crystal's structure and ground state.", "The gap in r²SCAN+rVV10 is typically 20 to 30% too narrow, by our tests."], "caution": "Some of these results are doubtful; see the notes after them.", "structure": {"cell": {"a": 11.356, "b": 5.985, "c": 6.254, "beta": 122.02}, "sites": [["Si", "4b", 0, 0.2455, 0], ["Te", "2a", 0.3642, 0, 0.6309], ["Se", "2a", 0.1269, 0, 0.9208], ["Se", "2a", 0.6197, 0, 0.3191], ["Se", "2a", 0.88, 0, 0.0957]], "relaxed_in": "r²SCAN+rVV10", "starting_structure": "a calculated one from the Open Quantum Materials Database"}, "values": {"infrared_active_lines": 15, "strongest_line_cm-1": 365, "its_intensity_km_per_mol": 1442, "total_intensity_km_per_mol": 1810, "highest_polar_longitudinal_frequency_cm-1": 481, "lines": [{"frequency_cm-1": 48, "symmetry": "A′ (⊥ b)", "relative_intensity": 0, "raman_active": true, "kinetic_energy": "Se 69%, Te 31%"}, {"frequency_cm-1": 76, "symmetry": "A′ (⊥ b)", "relative_intensity": 0, "raman_active": true, "kinetic_energy": "Se 73%, Te 27%"}, {"frequency_cm-1": 97, "symmetry": "A′ (⊥ b)", "relative_intensity": 0, "raman_active": true, "kinetic_energy": "Se 79%"}, {"frequency_cm-1": 100, "symmetry": "A″ (∥ b)", "relative_intensity": 0, "raman_active": true, "kinetic_energy": "Te 48%, Se 38%"}, {"frequency_cm-1": 109, "symmetry": "A′ (⊥ b)", "relative_intensity": 0, "raman_active": true, "kinetic_energy": "Se 74%, Te 21%"}, {"frequency_cm-1": 111, "symmetry": "A″ (∥ b)", "relative_intensity": 0, "raman_active": true, "kinetic_energy": "Se 78%, Si 20%"}, {"frequency_cm-1": 176, "symmetry": "A′ (⊥ b)", "relative_intensity": 0, "raman_active": true, "kinetic_energy": "Se 61%, Te 30%"}, {"frequency_cm-1": 189, "symmetry": "A″ (∥ b)", "relative_intensity": 0, "raman_active": true, "kinetic_energy": "Se 83%"}, {"frequency_cm-1": 225, "symmetry": "A′ (⊥ b)", "relative_intensity": 0, "raman_active": true, "kinetic_energy": "Se 88%"}, {"frequency_cm-1": 325, "symmetry": "A″ (∥ b)", "relative_intensity": 2, "raman_active": true, "kinetic_energy": "Si 84%"}, {"frequency_cm-1": 344, "symmetry": "A″ (∥ b)", "relative_intensity": 2, "raman_active": true, "kinetic_energy": "Si 81%, Se 18%", "motion": "stretches Si–Se"}, {"frequency_cm-1": 365, "symmetry": "A″ (∥ b)", "relative_intensity": 100, "raman_active": true, "kinetic_energy": "Si 85%", "motion": "stretches Si–Se"}, {"frequency_cm-1": 419, "symmetry": "A′ (⊥ b)", "relative_intensity": 12, "raman_active": true, "kinetic_energy": "Si 81%", "motion": "stretches Si–Se"}, {"frequency_cm-1": 448, "symmetry": "A′ (⊥ b)", "relative_intensity": 9, "raman_active": true, "kinetic_energy": "Si 79%, Se 21%", "motion": "stretches Si–Se"}, {"frequency_cm-1": 481, "symmetry": "A′ (⊥ b)", "relative_intensity": 0, "raman_active": true, "kinetic_energy": "Si 90%", "motion": "stretches Si–Se"}]}, "ground_state": {"method": "r²SCAN+rVV10", "program": "dft", "energy_above_hull_meV_per_atom": 31, "magnetic_order": "none"}, "notes_on_the_results": {"notes": ["The Born charges, as means over directions and each element's atoms, are 2.33 for Si, −0.81 for Te and −1.28 for Se. A line's dipole needn't follow from the mean Born charges, since their principal values run from 1.21 to 4.30 for Si, from −1.59 to −0.17 for Te and from −2.40 to −0.35 for Se.", "The stiffness against its softest strain is too small, or too uncertain, to tell whether the structure is mechanically stable."]}, "run_times": {"this_property": ["r²SCAN+rVV10 finite-difference Γ-point phonons with their ground state (6 atoms, 96 k-points): 67 s on 16 vCPUs (AMD EPYC).", "r²SCAN DFPT permittivity and Born charges with their ground state (6 atoms, 96 k-points, further k-points of its own for the field's response): 24 s on 16 vCPUs (AMD EPYC).", "Together these used 24 vCPU-minutes."]}}